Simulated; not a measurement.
{"formula": "Ta", "space_group": "Im-3m", "property": "the elastic constants, and the bulk, shear and Young's moduli", "method": {"name": "small strains, starting from the crystal as relaxed in RPBE", "program": "our DFT code", "run_in": "RPBE", "as_run": ["Our DFT code strained the relaxed crystal, in RPBE."], "in_general": "The cell is strained slightly along each independent direction, its atoms are relaxed, and the elastic constants are read from the stresses, in the ground state's own method and magnetic order. The moduli are Hill's means for a dense polycrystal at 0 K. They say how a perfect crystal gives at first, and nothing of when it yields or breaks. Our DFT code, VASP or ABINIT gives the forces and stresses, and our own scripts fit the constants to them. Outside our DFT code they also relax the atoms, and they correct VASP's stress for its cutoff."}, "notes": ["Our DFT code strained the relaxed crystal, in RPBE."], "values": {"bulk_modulus_in_GPa": 189, "shear_modulus_in_GPa": 63, "Young's_modulus_in_GPa": 170}, "structure": {"cell": {"a": 3.339}, "sites": [["Ta", "2a", 0, 0, 0]], "relaxed_in": "RPBE", "starting_structure": "a measured one from the Crystallography Open Database"}, "notes_on_the_results": {"notes": ["Elastic constants in GPa (atoms relaxed under strains of about 2%): C₁₁ = 253, C₁₂ = 156, C₄₄ = 75.3.", "A polycrystal, by Hill's mean: bulk modulus 189 GPa, shear modulus 63.1 GPa, Young's modulus 170 GPa, Poisson's ratio 0.35."]}, "run_times": {"this_calculation": ["Our DFT code, RPBE relaxation in a fixed cell for the elastic constants, 2 runs (1 atom, 28×28×28 k-mesh, 1 step): 9 s each on 4 vCPUs (AMD EPYC)."]}}